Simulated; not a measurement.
{"formula": "La6N3S4Br", "space_group": "Pnma", "property": "Bader charges", "method": {"name": "r²SCAN, with Bader's analysis of the density", "program": "our DFT code", "known_error": "In our tests on over 100 crystals, our DFT code's and VASP's mean charges of an element differed by 0.01 e in the median, and by about 0.3 e at most, in perchlorates, where our DFT code's match a calculation with all the electrons."}, "notes": ["Sites are numbered by element in the order of the structure's list, and are given only where an element's atoms differ by 0.05 e or more.", "A Bader charge is not an oxidation state: in a salt it's usually smaller, and in an alloy it also counts how the atoms share the space.", "Our own script averages the atoms' charges, and gives any maximum of the density on a bond between two like atoms of a non-metal or metalloid to those atoms.", "The remaining notes are on the crystal's structure and ground state.", "The gap in r²SCAN is typically 20 to 30% too narrow, by our tests."], "values": {"mean_charges_e": {"La": 1.88, "N": -1.7, "S": -1.35, "Br": -0.76}, "charges_of_unlike_sites_e": {"La1": 1.91, "La2": 1.83, "La3": 1.91, "La4": 1.91, "La5": 1.87, "La6": 1.83, "S1": -1.31, "S2": -1.37, "S3": -1.36, "S4": -1.35}, "mean_basin_volumes_Å3": {"La": 21.5, "N": 18.5, "S": 29.4, "Br": 33.8}}, "structure": {"cell": {"a": 11.695, "b": 4.112, "c": 27.915}, "sites": [["La", "4c", 0.059, 0.25, 0.0782], ["La", "4c", 0.0588, 0.25, 0.8083], ["La", "4c", 0.0992, 0.25, 0.5364], ["La", "4c", 0.1264, 0.25, 0.2831], ["La", "4c", 0.2512, 0.25, 0.6718], ["La", "4c", 0.2544, 0.25, 0.9369], ["N", "4c", 0.3844, 0.25, 0.7377], ["N", "4c", 0.4017, 0.25, 0.986], ["N", "4c", 0.4348, 0.25, 0.6263], ["S", "4c", 0.2945, 0.25, 0.1026], ["S", "4c", 0.3133, 0.25, 0.3637], ["S", "4c", 0.3551, 0.25, 0.4958], ["S", "4c", 0.3663, 0.25, 0.2362], ["Br", "4c", 0.46, 0.25, 0.8624]], "relaxed_in": "r²SCAN", "starting_structure": "a measured one from the Crystallography Open Database"}, "ground_state": {"method": "r²SCAN", "program": "our DFT code", "energy_above_hull_meV_per_atom": 0, "magnetic_order": "none"}, "run_times": {"this_property": ["Our DFT code, r²SCAN single point with Bader charges (56 atoms, 28 k-points): 43 s on 16 vCPUs (AMD EPYC)."]}}